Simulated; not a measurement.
{"formula": "ZnBe3O4", "space_group": "I-42m", "property": "infrared spectrum", "method": {"name": "r²SCAN, from the harmonic vibrations at Γ and the Born charges", "program": "dft", "known_error": "In our tests of r²SCAN on 200 measured infrared and Raman lines of 41 crystals, half of the frequencies were within 1.6% and nine in ten within 7%, soft ones worst, but no intensity was compared with a measurement."}, "notes": ["By symmetry, the optical modes are 2A1 + 2B1, seen in Raman spectra alone; 4B2 + 6E, seen in both Raman and infrared spectra; and A2, seen in neither.", "Only a few kinds of bond are examined in naming a mode's motion, so it may also stretch others.", "The lines are at their harmonic, transverse frequencies. Stability away from Γ wasn't calculated. Intensities are areas, averaged over directions and for a mole of the formula as it's written. A relative one has the largest as 100, and is null where symmetry forbids the line. Brackets give the direction of the field that is absorbed. Only the main shares of the kinetic energy are given.", "The remaining notes are on the crystal's structure and ground state.", "The gap in r²SCAN is typically 20 to 30% too narrow, by our tests."], "caution": "Some of these results are doubtful; see the notes after them.", "structure": {"cell": {"a": 4.021, "c": 7.839}, "sites": [["Zn", "2a", 0, 0, 0], ["Be", "2b", 0, 0, 0.5], ["Be", "4d", 0, 0.5, 0.25], ["O", "8i", 0.2209, 0.2209, 0.3631]], "relaxed_in": "r²SCAN", "starting_structure": "a calculated one from the Materials Project"}, "values": {"infrared_active_lines": 10, "strongest_line_cm-1": 588, "its_intensity_km_per_mol": 1887, "total_intensity_km_per_mol": 6248, "highest_polar_longitudinal_frequency_cm-1": 973, "lines": [{"frequency_cm-1": 254, "symmetry": "E (⊥ c)", "relative_intensity": 7, "raman_active": true, "kinetic_energy": "Zn 48%, O 39%"}, {"frequency_cm-1": 263, "symmetry": "B2 (∥ c)", "relative_intensity": 4, "raman_active": true, "kinetic_energy": "Zn 54%, O 31%"}, {"frequency_cm-1": 529, "symmetry": "E (⊥ c)", "relative_intensity": 1, "raman_active": true, "kinetic_energy": "O 86%"}, {"frequency_cm-1": 529, "symmetry": "B1", "relative_intensity": null, "raman_active": true, "kinetic_energy": "O 96%"}, {"frequency_cm-1": 564, "symmetry": "A2", "relative_intensity": null, "raman_active": false, "kinetic_energy": "O 100%"}, {"frequency_cm-1": 564, "symmetry": "E (⊥ c)", "relative_intensity": 0, "raman_active": true, "kinetic_energy": "O 86%"}, {"frequency_cm-1": 573, "symmetry": "B1", "relative_intensity": null, "raman_active": true, "kinetic_energy": "Be 96%", "motion": "stretches Be–O"}, {"frequency_cm-1": 588, "symmetry": "E (⊥ c)", "relative_intensity": 100, "raman_active": true, "kinetic_energy": "Be 73%, O 26%", "motion": "stretches Be–O"}, {"frequency_cm-1": 646, "symmetry": "B2 (∥ c)", "relative_intensity": 82, "raman_active": true, "kinetic_energy": "Be 52%, O 47%", "motion": "stretches Be–O"}, {"frequency_cm-1": 649, "symmetry": "A1", "relative_intensity": null, "raman_active": true, "kinetic_energy": "O 100%"}, {"frequency_cm-1": 662, "symmetry": "A1", "relative_intensity": null, "raman_active": true, "kinetic_energy": "O 100%"}, {"frequency_cm-1": 664, "symmetry": "E (⊥ c)", "relative_intensity": 48, "raman_active": true, "kinetic_energy": "Be 88%", "motion": "stretches Be–O"}, {"frequency_cm-1": 714, "symmetry": "B2 (∥ c)", "relative_intensity": 17, "raman_active": true, "kinetic_energy": "O 79%, Be 18%", "motion": "stretches Be–O"}, {"frequency_cm-1": 734, "symmetry": "E (⊥ c)", "relative_intensity": 65, "raman_active": true, "kinetic_energy": "Be 90%", "motion": "stretches Be–O"}, {"frequency_cm-1": 798, "symmetry": "B2 (∥ c)", "relative_intensity": 5, "raman_active": true, "kinetic_energy": "Be 98%", "motion": "stretches Be–O"}]}, "ground_state": {"method": "r²SCAN", "program": "dft", "energy_above_hull_meV_per_atom": 83, "magnetic_order": "none"}, "notes_on_the_results": {"notes": ["The second strongest line, at 646 cm⁻¹, is 82% as strong as the strongest, so a small error could make them change places.", "The Born charges, as means over directions and each element's atoms, are 1.92 for Zn, 1.88 for Be and −1.89 for O."]}, "run_times": {"this_property": ["r²SCAN DFPT Γ-point phonons, permittivity and Born charges with their ground state (8 atoms, 128 k-points, further k-points of its own for the field's response): 22 s on 4 vCPUs (AMD EPYC)."]}}